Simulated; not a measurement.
{"formula": "Co2Al2Si", "space_group": "P-3m1", "property": "surface energy and work function", "of": {"face": "(0 1 -1 1)", "termination": "Al, with Co at 0.32 Å beneath it as cut"}, "method": {"name": "r²SCAN on a slab", "program": "dft", "known_error": "In our r²SCAN tests, work functions were 0.2 eV too low on average and up to 0.7 (37 faces of 16 crystals), and five elements' mean surface energies within 21% of measurement; compounds' are untested."}, "notes": ["The slab has no spin, so any moment that Co would take up at the face is left out.", "The surface stress is rough: in our test on one face of a metal, it went from 0.8 to 1.9 N/m with the mesh and the thickness.", "The slab is bare and stoichiometric. A learned potential (PET-OMat) chose its cut and starting positions, from which r²SCAN relaxed it. A reconstruction may have been missed, and no other thickness was tried.", "The remaining notes are on the crystal's structure and ground state.", "r²SCAN puts the magnetic metals Cr, Fe and Co too low in energy beside many of their compounds, so one that has been made can seem unstable, most of all where that element is among its competing phases."], "values": {"surface_energy_J_per_m2": 1.99, "work_function_eV": 4.58, "tensile_surface_stress_averaged_over_directions_N_per_m": 1.9, "outer_atoms_move_out_from_slab_middle_A": {"Al": -0.11}}, "structure": {"cell": {"a": 3.86, "c": 4.907}, "sites": [["Co", "2d", "1/3", "2/3", 0.1381], ["Al", "2d", "1/3", "2/3", 0.6444], ["Si", "1a", 0, 0, 0]], "relaxed_in": "r²SCAN", "starting_structure": "a calculated one from the Alexandria database", "slab": {"atoms": 30, "thickness_A": 16.6, "surface_cell": {"a": 3.86, "b": 6.24, "gamma": 108.0}}}, "ground_state": {"method": "r²SCAN", "program": "dft", "energy_above_hull_meV_per_atom": 31, "magnetic_order": "none"}, "notes_on_the_results": {"notes": ["The cut breaks 17.5 Al–Si (2.83 Å), 17.5 Co–Al (2.42 to 2.47 Å), 8.7 Co–Co (2.61 Å), 8.7 Co–Si (2.33 Å) and 4.4 Al–Al (2.64 Å) bonds per nm², for the two new faces together."]}, "run_times": {"this_property": ["The learned potential PET-OMat, first guess at the structure, which DFT may not use (5 atoms): 12 s on 4 vCPUs (Intel Xeon).", "The learned potential PET-OMat, screening and relaxations of candidate slabs, 3 runs (at most 112 atoms): from 33 s (1 face) to 2.5 min (12 faces) on 16 vCPUs (AMD EPYC), summing to 3.8 min.", "r²SCAN relaxation in a fixed cell (15 atoms, 100 k-points, cell with vacuum, 5 steps): 23 s on 4 vCPUs (Intel Xeon 6975P-C).", "r²SCAN relaxation in a fixed cell, 3 runs (cell with vacuum): from 35 s (30 atoms, 60 k-points, 4 steps) to 87 s (50 atoms, 40 k-points, 5 steps) on 16 vCPUs (AMD EPYC), summing to 2.7 min.", "r²SCAN single point, 4 runs: from 10 s (5 atoms, 14×14×14 k-mesh) to 2.2 min (5 atoms, 4,704 k-points) on 4 vCPUs (Intel Xeon), summing to 3.9 min.", "r²SCAN single point, 4 runs: from 26 s (10 atoms, 1,680 k-points) to 80 s (50 atoms, 84 k-points, cell with vacuum) on 16 vCPUs (AMD EPYC), summing to 3.2 min.", "Together these used 2.9 vCPU-hours.", "These runs were for 4 cuts of its faces together."]}}